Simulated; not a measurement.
{"material": "amorphous SiO₂/largely crystalline HfO₂ with an oxide layer of 75% Ta and 25% Zr", "family": "dipole layers between amorphous silica and largely crystalline hafnia", "design": {"dopant": "Zr", "codopant": "Ta", "share": 75}, "added_cations_1e14_per_cm2": {"Ta": 5.44, "Zr": 1.81}, "method": "Learned potentials made this structure. NEP89 quenched the two films, and PET-MAD relaxed them, and then, with every mass set to 25 u, melted the middle of the stack at 5000 K, held it at 3200 K for 4.5 ps, cooled it to 1400 K in 9 ps and then to 100 K, and relaxed it. r²SCAN at 500 eV (PAW, Γ point, dipole correction) then relaxed it for up to 12 steps, towards 0.12 eV/Å. Atoms tagged 0 stayed where the potentials put them, and those tagged 2 moved as one body. The undoped stacks' and crystalline oxides' values were calculated beforehand in the DFT code, with the same PAW files. A threshold shift is the vacuum step of a blank, which is the same stack with a layer of HfO₂, less this stack's.", "check_against_measurements": "This method missed its check: for six elements, differences between mean shifts were 0.32 V off, where 0.25 was allowed and predicting no change gives 0.44. That supports a large change's direction, and not its size. The other quantities are unchecked. No measured shift was compared for Zr.", "limits": "There is no silicon channel, gate metal or fixed charge, and the layer was put at the interface by hand. The potentials have no explicit long-range electrostatics. PET-MAD's energies favour large dipoles more than r²SCAN's do, so it probably exaggerates differences between layers. The slab's free faces can set its gap. The melt's height is fixed by an assumed volume for each oxide, which the added thickness mostly repeats.", "note": "This is one small glass. Its step scatters from glass to glass by 0.6 to 1.2 V, depending on the layer, so only the mean of many is a prediction. A state's shares are as the DFT code divides it among the atoms, and another division would give other shares.", "zero_of_the_shifts": "The blank only adds HfO₂ to HfO₂, which should shift nothing, yet its vacuum step lies 0.26 ± 0.05 V from that of the stack with no layer, for an unknown cause. So the zero of these shifts is unsure by about that much, and those from the blank were mostly more negative than the measured ones. This layer's mean shift is negative from the blank and positive from the stack with no layer, so the calculation doesn't show which way it moves a threshold.", "threshold_shift_of_all_cells_V": {"mean": -0.092, "standard_error": 0.071, "cells": 126, "mean_from_the_stack_with_no_layer": 0.18}, "r2SCAN": {"vacuum_step_hafnia_less_silica_eV": -2.533, "slab_gap_eV": 1.155, "highest_filled_state_shares": {"O": 0.93, "Si": 0.07, "Hf": 0.0, "Ta": 0.0, "Zr": 0.0}, "lowest_empty_state_shares": {"O": 0.36, "Si": 0.0, "Hf": 0.1, "Ta": 0.53, "Zr": 0.0}, "threshold_shift_V": 1.766, "largest_force_left_eV_per_angstrom": 0.073, "dopants": {"Ta": {"effective_coordination_number": 5.42, "oxygen_bond_angstrom": 1.964, "share_of_its_oxygens_on_Si": 0.48, "share_of_its_oxygens_on_Hf": 0.52}, "Zr": {"effective_coordination_number": 5.76, "oxygen_bond_angstrom": 2.118, "share_of_its_oxygens_on_Si": 0.5, "share_of_its_oxygens_on_Hf": 0.5}}, "Si_O_Si_bridges": 38, "oxygens_on_one_Si": 20, "O_O_bonds": 0}, "structure_from_the_learned_potentials": {"cell_angstrom": [10.5, 10.5, 30.0], "elements": "O Si Si O O Si Si O O Si O O O O O O Si Si O O O O O Si O O O O O Si O O Si Si Si O O O O O Si O Si O O Si O Si O O O O O O Si Si Si O Si O Si O O O O O Si Si Si O O O O O Hf O O O O O Hf O Hf O Hf O O O O Hf O O O O O Hf O Hf Hf O Hf O O Hf Hf O O O O Hf O O Hf O O Hf Hf O Hf Hf O Hf Hf O O O Hf O O O O Hf O Hf O O Hf Hf O O O O O O O O O O O O Ta Zr O Zr Ta Ta O O Ta O Ta O O O O O O O Ta O O", "tags": "100010010110110111110011000011111010011100101100100110011100101100100111222212212121221211222221122221211212112212211212111111212112211222111111111111111111111111111111111", "positions_angstrom": [[1.065, 2.329, 13.727], [0.858, 0.258, 6.805], [0.683, 7.931, 6.457], [0.767, 7.976, 8.088], [5.088, 4.84, 16.921], [5.648, 7.048, 6.712], [1.409, 3.101, 6.87], [4.52, 5.515, 12.329], [6.904, 7.275, 5.66], [1.055, 3.69, 12.846], [0.591, 0.019, 15.024], [8.52, 2.298, 8.333], [2.588, 4.357, 13.055], [5.673, 0.139, 12.027], [2.857, 6.079, 8.177], [3.187, 8.55, 13.449], [3.205, 4.832, 11.579], [3.864, 1.502, 15.473], [10.088, 8.422, 12.829], [2.281, 8.397, 9.822], [10.346, 3.455, 6.612], [1.143, 9.414, 5.923], [9.2, 1.748, 14.6], [9.714, 9.594, 11.816], [4.306, 6.373, 6.056], [8.108, 4.556, 7.111], [7.948, 8.412, 7.744], [8.141, 2.042, 5.86], [8.109, 9.737, 11.662], [7.893, 2.8, 9.786], [8.661, 3.755, 10.906], [2.333, 5.993, 10.848], [5.417, 6.649, 11.49], [8.178, 8.204, 6.124], [6.886, 0.002, 10.957], [1.36, 10.481, 8.328], [1.685, 6.778, 5.93], [2.218, 1.204, 10.49], [6.377, 9.56, 9.733], [0.124, 4.778, 13.57], [8.206, 0.493, 6.413], [6.148, 6.028, 7.86], [6.266, 3.794, 17.356], [6.993, 0.261, 7.508], [8.282, 9.832, 19.048], [2.496, 8.036, 14.787], [1.627, 2.932, 8.457], [8.802, 3.104, 6.936], [10.29, 9.412, 10.299], [5.395, 8.51, 7.441], [6.852, 3.969, 9.362], [10.238, 0.478, 12.483], [4.564, 6.951, 10.121], [9.749, 0.4, 6.928], [2.838, 5.842, 6.583], [2.042, 2.706, 10.092], [8.318, 5.391, 10.893], [6.819, 5.901, 11.308], [6.639, 9.308, 8.177], [1.596, 1.596, 6.237], [0.067, 1.074, 13.929], [2.412, 4.269, 6.298], [5.537, 7.981, 12.39], [7.306, 1.486, 10.484], [9.667, 7.594, 5.934], [8.064, 9.692, 5.418], [2.966, 6.924, 9.64], [0.899, 9.18, 9.178], [7.376, 5.182, 8.428], [8.473, 5.93, 9.351], [6.942, 2.921, 16.162], [0.985, 3.452, 11.236], [4.582, 6.433, 22.77], [4.252, 8.182, 24.581], [3.104, 9.933, 24.155], [7.061, 4.683, 24.535], [6.03, 4.623, 20.964], [9.505, 8.185, 24.578], [7.104, 9.936, 22.575], [4.253, 3.02, 15.094], [0.44, 1.183, 23.049], [3.56, 8.925, 20.359], [5.697, 4.682, 23.056], [3.654, 6.127, 20.189], [3.107, 2.932, 24.153], [1.809, 4.688, 24.531], [8.439, 4.591, 20.174], [7.11, 6.427, 22.573], [2.38, 7.376, 18.356], [1.882, 9.876, 20.366], [4.58, 2.933, 22.762], [4.578, 9.935, 22.77], [9.831, 6.436, 22.765], [1.807, 1.183, 24.521], [9.504, 4.688, 24.582], [9.652, 1.058, 19.308], [7.695, 8.148, 17.073], [8.36, 6.433, 24.158], [5.695, 1.185, 23.06], [9.502, 1.179, 24.577], [8.358, 2.934, 24.163], [1.07, 5.13, 18.459], [1.854, 2.937, 22.569], [7.116, 2.967, 20.375], [1.788, 2.805, 20.461], [7.11, 2.933, 22.577], [10.393, 1.195, 17.223], [9.83, 2.937, 22.773], [0.947, 4.638, 20.981], [6.86, 10.079, 20.441], [9.824, 9.933, 22.76], [7.063, 8.182, 24.527], [1.353, 6.489, 16.891], [1.854, 9.93, 22.568], [1.859, 6.432, 22.568], [4.269, 1.272, 18.993], [7.17, 6.281, 20.483], [4.249, 1.187, 24.581], [4.345, 7.649, 19.113], [3.106, 6.432, 24.156], [0.284, 2.869, 19.089], [6.174, 9.824, 16.786], [1.759, 6.355, 20.309], [8.831, 7.274, 19.727], [5.722, 1.287, 20.748], [5.964, 9.393, 14.837], [0.445, 4.687, 23.054], [5.135, 7.953, 17.086], [1.811, 8.185, 24.525], [7.487, 4.955, 17.524], [0.89, 8.119, 20.893], [8.358, 9.932, 24.157], [7.06, 1.187, 24.536], [9.491, 4.577, 18.425], [8.246, 1.237, 20.728], [4.251, 4.679, 24.576], [0.444, 8.186, 23.05], [5.692, 8.184, 23.057], [6.167, 8.172, 20.862], [3.093, 1.196, 20.619], [2.92, 2.901, 18.715], [0.562, 1.128, 20.866], [2.542, 0.094, 18.363], [8.372, 2.558, 18.475], [1.034, 7.261, 14.756], [5.824, 6.156, 15.036], [3.4, 3.644, 10.505], [9.789, 6.447, 17.529], [0.226, 9.778, 18.909], [9.302, 6.165, 11.848], [6.443, 6.578, 16.722], [1.472, 3.128, 17.214], [2.19, 4.649, 16.14], [4.054, 4.984, 14.957], [9.952, 6.63, 13.584], [4.888, 9.534, 13.34], [3.97, 0.543, 14.2], [5.551, 10.06, 18.797], [9.287, 8.287, 18.22], [9.951, 3.64, 16.654], [8.646, 2.07, 16.34], [3.232, 6.78, 15.535], [6.089, 6.545, 18.82], [0.261, 8.524, 16.899], [2.579, 9.174, 15.955], [7.83, 0.405, 16.655], [2.37, 1.565, 16.203], [8.647, 6.583, 14.77], [1.249, 10.214, 16.865], [4.797, 0.912, 16.729], [5.792, 2.903, 18.658]]}, "structure_after_r2SCAN": {"cell_angstrom": [10.5, 10.5, 30.0], "elements": "O Si Si O O Si Si O O Si O O O O O O Si Si O O O O O Si O O O O O Si O O Si Si Si O O O O O Si O Si O O Si O Si O O O O O O Si Si Si O Si O Si O O O O O Si Si Si O O O O O Hf O O O O O Hf O Hf O Hf O O O O Hf O O O O O Hf O Hf Hf O Hf O O Hf Hf O O O O Hf O O Hf O O Hf Hf O Hf Hf O Hf Hf O O O Hf O O O O Hf O Hf O O Hf Hf O O O O O O O O O O O O Ta Zr O Zr Ta Ta O O Ta O Ta O O O O O O O Ta O O", "tags": "100010010110110111110011000011111010011100101100100110011100101100100111222212212121221211222221122221211212112212211212111111212112211222111111111111111111111111111111111", "positions_angstrom": [[1.037, 2.328, 13.61], [0.858, 0.258, 6.805], [0.683, 7.931, 6.457], [0.767, 7.976, 8.088], [5.272, 4.743, 16.501], [5.648, 7.048, 6.712], [1.409, 3.101, 6.87], [4.425, 5.464, 12.26], [6.904, 7.275, 5.66], [0.969, 3.694, 12.749], [0.752, -0.101, 14.725], [8.52, 2.298, 8.333], [2.488, 4.375, 12.963], [5.579, 0.184, 11.852], [2.857, 6.079, 8.177], [3.102, 8.457, 13.063], [3.088, 4.821, 11.469], [3.922, 1.391, 15.2], [9.853, 8.358, 12.876], [2.301, 8.426, 9.805], [10.346, 3.455, 6.612], [1.143, 9.414, 5.923], [9.226, 1.517, 14.314], [9.656, 9.509, 11.754], [4.306, 6.373, 6.056], [8.108, 4.556, 7.111], [7.948, 8.412, 7.744], [8.141, 2.042, 5.86], [8.07, 9.788, 11.678], [7.892, 2.79, 9.765], [8.656, 3.716, 10.908], [2.248, 6.025, 10.799], [5.373, 6.562, 11.415], [8.178, 8.204, 6.124], [6.87, 0.011, 10.902], [1.36, 10.481, 8.328], [1.685, 6.778, 5.93], [2.18, 1.189, 10.557], [6.404, 9.507, 9.729], [-0.003, 4.755, 13.498], [8.206, 0.493, 6.413], [6.148, 6.028, 7.86], [6.375, 3.651, 16.973], [6.993, 0.261, 7.508], [8.466, 9.602, 18.784], [2.487, 7.889, 14.405], [1.627, 2.932, 8.457], [8.802, 3.104, 6.936], [10.222, 9.219, 10.262], [5.395, 8.51, 7.441], [6.852, 3.969, 9.362], [10.377, 0.355, 12.261], [4.526, 6.872, 10.065], [9.749, 0.4, 6.928], [2.838, 5.842, 6.583], [2.022, 2.636, 10.066], [8.248, 5.322, 10.875], [6.738, 5.746, 11.304], [6.639, 9.308, 8.177], [1.596, 1.596, 6.237], [0.161, 0.972, 13.696], [2.412, 4.269, 6.298], [5.564, 7.93, 12.22], [7.3, 1.482, 10.444], [9.667, 7.594, 5.934], [8.064, 9.692, 5.418], [2.929, 6.936, 9.602], [0.899, 9.18, 9.178], [7.376, 5.182, 8.428], [8.45, 5.93, 9.374], [7.023, 2.73, 15.802], [0.932, 3.507, 11.148], [4.753, 6.215, 22.378], [4.423, 7.964, 24.189], [3.274, 9.715, 23.763], [7.232, 4.465, 24.142], [6.178, 4.411, 20.579], [9.676, 7.968, 24.186], [7.275, 9.718, 22.183], [4.325, 2.887, 14.781], [0.611, 0.965, 22.656], [3.716, 8.651, 19.97], [5.868, 4.464, 22.664], [3.858, 5.894, 19.742], [3.278, 2.714, 23.76], [1.98, 4.47, 24.139], [8.578, 4.372, 19.813], [7.28, 6.209, 22.181], [2.541, 7.203, 17.985], [2.074, 9.647, 19.981], [4.751, 2.715, 22.37], [4.749, 9.718, 22.378], [10.002, 6.218, 22.373], [1.978, 0.965, 24.129], [9.675, 4.47, 24.189], [9.793, 0.85, 18.98], [7.828, 8.053, 16.756], [8.531, 6.215, 23.766], [5.866, 0.967, 22.668], [9.673, 0.961, 24.184], [8.529, 2.716, 23.771], [1.193, 4.979, 18.118], [2.025, 2.719, 22.176], [7.256, 2.761, 19.973], [1.934, 2.597, 20.076], [7.281, 2.715, 22.185], [10.434, 0.951, 16.907], [10.001, 2.719, 22.381], [1.15, 4.437, 20.602], [6.981, 9.872, 20.064], [9.995, 9.715, 22.368], [7.234, 7.965, 24.135], [1.499, 6.335, 16.553], [2.025, 9.712, 22.176], [2.03, 6.214, 22.176], [4.414, 1.101, 18.617], [7.318, 6.067, 20.077], [4.42, 0.969, 24.188], [4.556, 7.422, 18.675], [3.277, 6.214, 23.764], [0.415, 2.682, 18.731], [6.248, 9.624, 16.426], [1.966, 6.16, 19.92], [9.018, 6.975, 19.324], [5.862, 1.094, 20.355], [5.953, 9.365, 14.492], [0.616, 4.469, 22.662], [5.337, 7.734, 16.635], [1.982, 7.967, 24.133], [7.651, 4.747, 17.121], [1.049, 7.9, 20.51], [8.529, 9.714, 23.765], [7.231, 0.969, 24.144], [9.614, 4.424, 18.066], [8.375, 1.04, 20.379], [4.422, 4.461, 24.183], [0.615, 7.968, 22.658], [5.863, 7.966, 22.664], [6.319, 7.954, 20.481], [3.249, 0.982, 20.25], [3.058, 2.721, 18.362], [0.719, 0.918, 20.493], [2.7, -0.108, 18.01], [8.489, 2.361, 18.148], [1.022, 7.099, 14.439], [5.866, 6.009, 14.558], [3.357, 3.642, 10.433], [9.938, 6.264, 17.097], [0.396, 9.576, 18.56], [9.171, 6.153, 11.863], [6.71, 6.372, 16.161], [1.58, 3.007, 16.874], [2.306, 4.524, 15.838], [4.12, 4.86, 14.548], [9.757, 6.567, 13.587], [4.797, 9.491, 13.058], [3.846, 0.424, 13.942], [5.661, 9.834, 18.44], [9.408, 8.092, 17.851], [10.064, 3.43, 16.333], [8.708, 1.866, 16.058], [3.274, 6.643, 15.106], [6.32, 6.374, 18.401], [0.332, 8.375, 16.53], [2.639, 8.961, 15.628], [7.894, 0.223, 16.404], [2.446, 1.423, 15.95], [8.383, 6.435, 14.81], [1.362, 10.05, 16.565], [4.883, 0.768, 16.41], [5.904, 2.759, 18.272]]}, "run_times": ["melt and quench of 2 cells with the learned potential PET-MAD, 64 runs (171 atoms): 2,105 to 7,622 s each on 4 vCPUs (AMD EPYC, Intel Xeon).", "r²SCAN relaxation, 127 runs (171 atoms): 131 to 678 s each on 16 vCPUs (AMD EPYC, Intel Xeon).", "HSE06 single point, 4 runs (171 atoms): 549 to 724 s each on 16 vCPUs (AMD EPYC)."]}